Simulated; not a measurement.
{"formula": "NbVGeC", "space_group": "P-3m1", "property": "electric field gradients and quadrupole couplings", "method": {"name": "r²SCAN", "program": "dft", "known_error": "In our tests on 74 crystals, 83 quadrupole couplings of various elements lay typically 10% from the measured ones, and within 25% four times in five, though small ones can be far off."}, "notes": ["The gradients are for atoms at rest. Vzz is the tensor's principal value of largest size. A coupling is the size of eQVzz/h, for the isotope's tabulated quadrupole moment Q (Stone, IAEA, INDC(NDS)-0833, 2021). A site's number counts its element's sites in the structure's order."], "caution": "Some of these results are doubtful; see the notes after them.", "structure": {"cell": {"a": 3.136, "c": 12.293}, "sites": [["Nb", "2d", "1/3", "2/3", 0.0986], ["V", "2d", "1/3", "2/3", 0.4177], ["Ge", "2d", "1/3", "2/3", 0.7344], ["C", "1a", 0, 0, 0], ["C", "1b", 0, 0, 0.5]], "relaxed_in": "r²SCAN", "starting_structure": "a calculated one, made by putting other elements into a structure from the Materials Project or the Crystallography Open Database and relaxing it with the learned potential PET-OMat"}, "values": {"sites": {"Nb": {"Vzz_1e21_V_per_m2": 2.15, "asymmetry": 0.0, "Vzz_axis": "along c", "isotope": "93Nb", "quadrupole_coupling_size_MHz": 16.6, "highest_NQR_line_MHz": 2.77}, "V": {"Vzz_1e21_V_per_m2": -0.02}, "Ge": {"Vzz_1e21_V_per_m2": -15.8, "asymmetry": 0.0, "isotope": "73Ge", "quadrupole_coupling_size_MHz": 74.8, "highest_NQR_line_MHz": 12.5}, "C1": {"Vzz_1e21_V_per_m2": 0.16, "asymmetry": 0.0}, "C2": {"Vzz_1e21_V_per_m2": 0.07, "asymmetry": 0.0}}}, "ground_state": {"method": "r²SCAN", "program": "dft", "energy_above_hull_meV_per_atom": 41, "magnetic_order": "none"}, "notes_on_the_results": {"notes": ["By Löwdin's projections, Nb's d orbitals hold 4.19 electrons, and dxy + dx²−y² − (dxz + dyz)/2 − dz² is −0.01, with z along the axis of Vzz. These counts move charge from anions to cations, so they compare only between sites with like neighbours, and to about 0.03 electron. A positive imbalance makes Vzz more positive, but uneven p orbitals, which aren't counted, often outweigh it.", "At V, Ge, C1 and C2, a coarser mesh of k-points may change the gradient by up to a quarter, or by 0.04 × 10²¹ V/m² where it is small.", "At V the asymmetry comes out as 0.00, and 51V's coupling and highest NQR line as 0.021 and 0.004 MHz. Only Vzz is given as a value, and it shows only that the gradient is near zero, since in a metal so small a one may be mostly the k-mesh's noise."]}, "run_times": {"this_property": ["r²SCAN single point with electric field gradients (8 atoms, 4,500 k-points): 13 s on 16 vCPUs (AMD EPYC).", "r²SCAN single point with electric field gradients (8 atoms, 1,764 k-points): 26 s on 4 vCPUs (AMD EPYC).", "r²SCAN single point (8 atoms, 972 k-points): 15 s on 4 vCPUs (AMD EPYC).", "Together these used 6.2 vCPU-minutes."]}}